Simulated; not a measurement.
{"series": "Al0.75Sc0.25N with 4 X on cation sites and 4 Hf on cation sites, in a cell of 48 formula units, stress-free", "what_changes": "the element X", "about": "These values are gathered from the members' own records, and the series may have further members that aren't given here. A pair of members is compared in the methods that have both. The methods disagree on it if two put it in opposite orders, each by more than any stated margin, and it's otherwise too close to tell if one is within that margin. Signs are counted likewise. A percentage is null where the mean size is within the margin. Agreement between methods doesn't show that they're right.", "quantities": [{"quantity": "the rock salt phase's energy over the wurtzite phase's, in meV per formula unit", "methods_and_checks": ["DFT, from structures that the learned potential PET-MAD proposed. Each semilocal functional has its own relaxations, and any other method is a single point on those of r²SCAN+rVV10. Rock salt's cations are always quasi-random. The nearest checks against measurements follow, for r²SCAN+rVV10. The dopant's share past which rock salt is lower than wurtzite, against where it first appears in films: 33% off on 4 values (mark 25%). This missed our marks. It's 49% against 35 to 40% in AlScN, 37% against 58% in ZnMgO, and 19% against 30% in AlCrN."], "members": [{"member": "Mg", "r²SCAN+rVV10": 50.0, "r²SCAN": 96.3, "PBEsol": -17.2, "LDA": -41.1, "HSE06": 61.4}, {"member": "Ca", "r²SCAN+rVV10": 98.3, "r²SCAN": 144.0, "PBEsol": 30.2, "LDA": 6.8, "HSE06": 114.2}, {"member": "Zn", "r²SCAN+rVV10": 100.8, "r²SCAN": 148.4, "PBEsol": 34.2, "LDA": 13.6, "HSE06": 114.1}], "agreement": {"margin": 2.0, "all methods": {"on_each_member's_sign": {"agree": 2, "disagree": 1}, "on_each_pair's_order": {"agree": 2, "disagree": 0, "too_close_to_tell": 1}}, "r²SCAN against r²SCAN+rVV10": {"on_each_member's_sign": {"agree": 3, "disagree": 0}, "on_each_pair's_order": {"agree": 3, "disagree": 0}, "mean_difference": 46.5, "mean_absolute_difference_as_percent_of_the_mean_size": 56.0, "mean_absolute_difference_in_changes_between_members_as_percent_of_their_mean_size": 3.7}, "PBEsol against r²SCAN+rVV10": {"on_each_member's_sign": {"agree": 2, "disagree": 1}, "on_each_pair's_order": {"agree": 3, "disagree": 0}, "mean_difference": -67.3, "mean_absolute_difference_as_percent_of_the_mean_size": 81.1, "mean_absolute_difference_in_changes_between_members_as_percent_of_their_mean_size": 3.0}, "LDA against r²SCAN+rVV10": {"on_each_member's_sign": {"agree": 2, "disagree": 1}, "on_each_pair's_order": {"agree": 3, "disagree": 0}, "mean_difference": -89.9, "mean_absolute_difference_as_percent_of_the_mean_size": 108.3, "mean_absolute_difference_in_changes_between_members_as_percent_of_their_mean_size": 8.5}, "HSE06 against r²SCAN+rVV10": {"on_each_member's_sign": {"agree": 3, "disagree": 0}, "on_each_pair's_order": {"agree": 2, "disagree": 0, "too_close_to_tell": 1}, "mean_difference": 13.5, "mean_absolute_difference_as_percent_of_the_mean_size": 16.3, "mean_absolute_difference_in_changes_between_members_as_percent_of_their_mean_size": 8.9}}}, {"quantity": "the wurtzite phase's gap, in eV", "methods_and_checks": ["DFT, from structures that the learned potential PET-MAD proposed. Each semilocal functional has its own relaxations, and any other method is a single point on those of r²SCAN+rVV10. The gap counts a defect's level. The nearest checks against measurements follow. The HSE06 gap, against AlScN, AlBN, AlYN and ZnMgO films: 12% off on 13 values (mark 10%); the changes are 39% off; 7 of 8 go the right way. This missed our marks."], "members": [{"member": "Mg", "r²SCAN+rVV10": 2.78, "r²SCAN": 2.8, "PBEsol": 2.41, "LDA": 2.38, "HSE06": 3.6}, {"member": "Ca", "r²SCAN+rVV10": 2.48, "r²SCAN": 2.5, "PBEsol": 2.13, "LDA": 2.09, "HSE06": 3.3}, {"member": "Zn", "r²SCAN+rVV10": 2.5, "r²SCAN": 2.53, "PBEsol": 2.16, "LDA": 2.12, "HSE06": 3.35}], "agreement": {"margin": 0.03, "all methods": {"on_each_member's_sign": {"agree": 3, "disagree": 0}, "on_each_pair's_order": {"agree": 2, "disagree": 0, "too_close_to_tell": 1}}, "r²SCAN against r²SCAN+rVV10": {"on_each_member's_sign": {"agree": 3, "disagree": 0}, "on_each_pair's_order": {"agree": 2, "disagree": 0, "too_close_to_tell": 1}, "mean_difference": 0.0233, "mean_absolute_difference_as_percent_of_the_mean_size": 0.9, "mean_absolute_difference_in_changes_between_members_as_percent_of_their_mean_size": 3.3}, "PBEsol against r²SCAN+rVV10": {"on_each_member's_sign": {"agree": 3, "disagree": 0}, "on_each_pair's_order": {"agree": 2, "disagree": 0, "too_close_to_tell": 1}, "mean_difference": -0.353, "mean_absolute_difference_as_percent_of_the_mean_size": 13.7, "mean_absolute_difference_in_changes_between_members_as_percent_of_their_mean_size": 10.0}, "LDA against r²SCAN+rVV10": {"on_each_member's_sign": {"agree": 3, "disagree": 0}, "on_each_pair's_order": {"agree": 2, "disagree": 0, "too_close_to_tell": 1}, "mean_difference": -0.39, "mean_absolute_difference_as_percent_of_the_mean_size": 15.1, "mean_absolute_difference_in_changes_between_members_as_percent_of_their_mean_size": 6.7}, "HSE06 against r²SCAN+rVV10": {"on_each_member's_sign": {"agree": 3, "disagree": 0}, "on_each_pair's_order": {"agree": 2, "disagree": 0, "too_close_to_tell": 1}, "mean_difference": 0.83, "mean_absolute_difference_as_percent_of_the_mean_size": 32.1, "mean_absolute_difference_in_changes_between_members_as_percent_of_their_mean_size": 10.0}}}, {"quantity": "the barrier to uniform reversal by the layered hexagonal structure, in meV per formula unit", "methods_and_checks": ["DFT, from structures that the learned potential PET-MAD proposed. Each semilocal functional has its own relaxations, and any other method is a single point on those of r²SCAN+rVV10. A barrier is its top over the starting state, so it leaves out the larger climb from any lower structure on the way. Barriers have no measured values. The nearest checks against measurements follow, for r²SCAN+rVV10. The steepest slope of a uniform reversal's energy against its polarisation, in stress-free cells, against alloy films' coercive fields: 4.0 times as large on 9 values (mark 50%). This missed our marks. In clamped AlScN it's 6 times. Films switch by nuclei and moving walls. That slope's relative changes, against those of coercive fields: the changes are 39% off; 12 of 14 go the right way. This met our marks."], "members": [{"member": "Mg", "r²SCAN+rVV10": 52.0, "r²SCAN": 61.1, "PBEsol": 28.1, "LDA": 21.8, "HSE06": 50.6}, {"member": "Ca", "r²SCAN+rVV10": 79.9, "r²SCAN": 89.7, "PBEsol": 49.2, "LDA": 41.6, "HSE06": 78.8}, {"member": "Zn", "r²SCAN+rVV10": 77.8, "r²SCAN": 87.7, "PBEsol": 49.5, "LDA": 43.7, "HSE06": 75.9}], "agreement": {"margin": 2.0, "all methods": {"on_each_member's_sign": {"agree": 3, "disagree": 0}, "on_each_pair's_order": {"agree": 2, "disagree": 1}}, "r²SCAN against r²SCAN+rVV10": {"on_each_member's_sign": {"agree": 3, "disagree": 0}, "on_each_pair's_order": {"agree": 2, "disagree": 0, "too_close_to_tell": 1}, "mean_difference": 9.6, "mean_absolute_difference_as_percent_of_the_mean_size": 13.7, "mean_absolute_difference_in_changes_between_members_as_percent_of_their_mean_size": 2.9}, "PBEsol against r²SCAN+rVV10": {"on_each_member's_sign": {"agree": 3, "disagree": 0}, "on_each_pair's_order": {"agree": 2, "disagree": 0, "too_close_to_tell": 1}, "mean_difference": -27.6, "mean_absolute_difference_as_percent_of_the_mean_size": 39.5, "mean_absolute_difference_in_changes_between_members_as_percent_of_their_mean_size": 24.4}, "LDA against r²SCAN+rVV10": {"on_each_member's_sign": {"agree": 3, "disagree": 0}, "on_each_pair's_order": {"agree": 2, "disagree": 1}, "mean_difference": -34.2, "mean_absolute_difference_as_percent_of_the_mean_size": 48.9, "mean_absolute_difference_in_changes_between_members_as_percent_of_their_mean_size": 29.0}, "HSE06 against r²SCAN+rVV10": {"on_each_member's_sign": {"agree": 3, "disagree": 0}, "on_each_pair's_order": {"agree": 3, "disagree": 0}, "mean_difference": -1.47, "mean_absolute_difference_as_percent_of_the_mean_size": 2.1, "mean_absolute_difference_in_changes_between_members_as_percent_of_their_mean_size": 2.9}}}, {"quantity": "the barrier on the lowest free path found, in meV per formula unit", "methods_and_checks": ["DFT, from structures that the learned potential PET-MAD proposed. Each semilocal functional has its own relaxations, and any other method is a single point on those of r²SCAN+rVV10. A barrier is its top over the starting state, so it leaves out the larger climb from any lower structure on the way. On a free path the rows of atoms needn't reverse in step, so its barrier depends on the cell's size. The main method is r²SCAN+rVV10. The other methods have only the saddle that is highest in the main one. Barriers have no measured values. The nearest checks against measurements follow, for r²SCAN+rVV10. The steepest slope of a uniform reversal's energy against its polarisation, in stress-free cells, against alloy films' coercive fields: 4.0 times as large on 9 values (mark 50%). This missed our marks. In clamped AlScN it's 6 times. Films switch by nuclei and moving walls. That slope's relative changes, against those of coercive fields: the changes are 39% off; 12 of 14 go the right way. This met our marks."], "members": [{"member": "Mg", "note": "Its own record lists a doubt. In LDA no saddle was found near the free path's top, so it has no value there.", "r²SCAN+rVV10": 45.0, "r²SCAN": 54.4, "PBEsol": 16.6, "HSE06": 43.3}, {"member": "Ca", "note": "Its own record lists a doubt. In LDA no saddle was found near the free path's top, so it has no value there.", "r²SCAN+rVV10": 53.4, "r²SCAN": 51.2, "PBEsol": 43.5, "HSE06": 49.7}, {"member": "Zn", "note": "Its own record lists a doubt. In PBEsol and LDA no saddle was found near the free path's top, so it has no value there.", "r²SCAN+rVV10": 62.3, "r²SCAN": 60.4, "HSE06": 58.5}], "agreement": {"margin": 2.0, "all methods": {"on_each_member's_sign": {"agree": 3, "disagree": 0}, "on_each_pair's_order": {"agree": 2, "disagree": 1}}, "r²SCAN against r²SCAN+rVV10": {"on_each_member's_sign": {"agree": 3, "disagree": 0}, "on_each_pair's_order": {"agree": 2, "disagree": 1}, "mean_difference": 1.77, "mean_absolute_difference_as_percent_of_the_mean_size": 8.4, "mean_absolute_difference_in_changes_between_members_as_percent_of_their_mean_size": 67.1}, "HSE06 against r²SCAN+rVV10": {"on_each_member's_sign": {"agree": 3, "disagree": 0}, "on_each_pair's_order": {"agree": 3, "disagree": 0}, "mean_difference": -3.07, "mean_absolute_difference_as_percent_of_the_mean_size": 5.7, "mean_absolute_difference_in_changes_between_members_as_percent_of_their_mean_size": 12.1}, "PBEsol against r²SCAN+rVV10": {"on_each_member's_sign": {"agree": 2, "disagree": 0}, "on_each_pair's_order": {"agree": 1, "disagree": 0}, "mean_difference": -19.1, "mean_absolute_difference_as_percent_of_the_mean_size": 38.9, "mean_absolute_difference_in_changes_between_members_as_percent_of_their_mean_size": 220.2}}}, {"quantity": "the polarisation that reverses by the layered hexagonal structure, in μC/cm²", "methods_and_checks": ["DFT, from structures that the learned potential PET-MAD proposed. Each semilocal functional has its own relaxations, and any other method is a single point on those of r²SCAN+rVV10. The nearest checks against measurements follow, for r²SCAN+rVV10. The polarisation, against the remanent one of AlScN, AlBN, AlYN, AlGdN, GaScN and ZnMgO films: 7% off on 15 values (mark 10%); the changes are 37% off; 6 of 6 go the right way. This met our marks."], "members": [{"member": "Mg", "r²SCAN+rVV10": 104.5, "r²SCAN": 105.9, "PBEsol": 101.3, "LDA": 100.3}, {"member": "Ca", "r²SCAN+rVV10": 101.7, "r²SCAN": 102.9, "PBEsol": 99.0, "LDA": 98.2}, {"member": "Zn", "r²SCAN+rVV10": 108.5, "r²SCAN": 109.3, "PBEsol": 106.5, "LDA": 106.6}], "agreement": {"margin": 0.3, "all methods": {"on_each_member's_sign": {"agree": 3, "disagree": 0}, "on_each_pair's_order": {"agree": 3, "disagree": 0}}, "r²SCAN against r²SCAN+rVV10": {"on_each_member's_sign": {"agree": 3, "disagree": 0}, "on_each_pair's_order": {"agree": 3, "disagree": 0}, "mean_difference": 1.13, "mean_absolute_difference_as_percent_of_the_mean_size": 1.1, "mean_absolute_difference_in_changes_between_members_as_percent_of_their_mean_size": 8.8}, "PBEsol against r²SCAN+rVV10": {"on_each_member's_sign": {"agree": 3, "disagree": 0}, "on_each_pair's_order": {"agree": 3, "disagree": 0}, "mean_difference": -2.63, "mean_absolute_difference_as_percent_of_the_mean_size": 2.5, "mean_absolute_difference_in_changes_between_members_as_percent_of_their_mean_size": 17.6}, "LDA against r²SCAN+rVV10": {"on_each_member's_sign": {"agree": 3, "disagree": 0}, "on_each_pair's_order": {"agree": 3, "disagree": 0}, "mean_difference": -3.2, "mean_absolute_difference_as_percent_of_the_mean_size": 3.1, "mean_absolute_difference_in_changes_between_members_as_percent_of_their_mean_size": 33.8}}}]}